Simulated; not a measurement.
{"step": "SiH2I* → SiH2* + I*", "face": "hexagonal MoSi₂(10-11)", "about": "Part of a network of reactions for the thermal atomic layer deposition of MoSi2 on itself. The slab was cut from the crystal at rev-vdW-DF2's lattice (a = 4.612, c = 6.600 Å), and is 6.8 Å thick, with its lowest 45% of atoms held and Si outermost. In rev-vdW-DF2 it had the lowest surface energy, by only 0.7%, of 24 endings of 6 low-index faces that aren't polar, each in its smallest cell, at chemical potentials midway between those of the film's equilibria with its two neighbouring solids. In rev-vdW-DF2's tests of this slab with Cl, CO and an adatom, a finer k-mesh than the energies' moved an energy of adsorption by up to 0.02 eV (1.5%), a wider cell (where the site was the same) by 0.02 eV (1.3%), and more held layers by 0.03 eV (2.0%), where the percentages are of those energies' mean size. The solid MoSi2 of a cycle's reactions is the usual form, against which this one's static energy is +0.028 eV an atom in rev-vdW-DF2. The film is taken to be this form of the crystal, though it may grow in another, or be amorphous.", "method": "Plane-wave PAW DFT in our DFT code. rev-vdW-DF2 made the structures and vibrations, from starts that learned potentials proposed, and r²SCAN+rVV10, optB88-vdW and RPBE are single points on those structures. optB88-vdW is close kin to rev-vdW-DF2, so their agreement shows little, and RPBE has no dispersion, so it binds large fragments too weakly. A star marks what is adsorbed. Each fragment is alone in its cell on a clean face, where a film that grows is crowded and rough. Energies are electronic, with no zero-point energy unless they say so. The slab is Mo18Si42, with its lowest 27 atoms held, in a cell of 1.07 nm² by 22.5 Å, with a dipole correction. Its k-mesh is 2×2 shifted for structures and 3×3 for energies, which are extrapolated from a Gaussian smearing of 0.2 eV. Each energy had a search for lower electronic states. rev-vdW-DF2's also tested for a magnet, and the other methods have spin only where it found one. Wavenumbers are with the slab held still, so by the reduced mass the stretch of a bond to one of its atoms is too low, by up to about half where that atom is much the lighter. Reactants and products are each at their lowest found, and apart, from runs that aren't among those timed here. Atoms count as bonded within 1.22 times the sum of their covalent radii plus 0.1 Å, and hollows of different stacking aren't told apart.", "search": "The learned potential PET-MAD began 18 scans and 40 guesses with the bonds half made, and refined the lowest, which it also tried at 24 other places. Another learned potential climbed from 32 copies of the lowest tops. DFT tried 3 of the lowest paths, and a lower one may exist. Moves between sites and conformers are taken to be faster than the step. One calculator jumped between all these structures, which is the likely cause of any warning on its trajectory's energy.", "known_errors": ["Against 15 barriers of small molecules on Ru, Rh, Ir and NiAl, derived from measurements (three are those of functionals that match molecular beams, one of them RPBE), the mean absolute error was 0.41 eV (46% of the mean size) in rev-vdW-DF2, 0.50 (55%) in r²SCAN+rVV10, 0.35 (39%) in optB88-vdW and 0.16 (18%) in RPBE. On average rev-vdW-DF2 put the 7 from the gas 0.56 eV (77%) too low, the 5 splittings on the surface 0.29 eV (31%) too low and the 3 recombinations 0.28 eV (22%) too high. In rev-vdW-DF2, 29 differences between them of over 0.2 eV (0.87 on average) were 58% off, and 86% had the right sign. So rev-vdW-DF2 missed our pass mark (0.2 eV and 25%, with differences under 50% off and 85% right in sign). RPBE met it. Trends between faces are barely tested. No measured case had a halogen, a precursor or a large ligand, or was on Mo or a silicide.", "A random 162 steps were searched again on PET-MAD alone, about three times as hard and from another seed. In rev-vdW-DF2 its top was over 0.1 eV lower (about 14% of a typical barrier) in 24, and that much higher in 11. Only 10 of the lower ones were converged saddles that lead to the products, and those were at most 0.5 eV lower.", "As a test of the program alone, VASP made r²SCAN+rVV10 single points on the same structures for 1099 steps of smaller fragments without spin. Its barriers differed from our DFT code's by a mean 0.004 eV (0.6% of their mean size), and by at most 0.03."], "outcome": "The top is a saddle that was converged on DFT's forces, with a negative curvature along its mode. DFT relaxations from its two sides gave the structures before and after it. Those could stop at 0.05 eV/Å, so either may be a shelf and no true minimum.", "top_above_the_reactants_eV": {"rev-vdW-DF2": 0.08, "r²SCAN+rVV10": 0.18, "optB88-vdW": 0.06, "RPBE": 0.08, "range": "0.12 eV, of values near zero (0.12 eV without RPBE)"}, "reaction_energy_eV": {"rev-vdW-DF2": -0.62, "r²SCAN+rVV10": -0.68, "optB88-vdW": -0.52, "RPBE": -0.51, "range": "0.17 eV, 29% of their mean size (0.16 eV without RPBE)", "signs": "agree"}, "rates": {"about": "By transition-state theory, at kT/h over the highest in free energy of the top and the two sides, with no tunnelling, diffusion or count of equivalent paths. Where two fragments meet, a constant is per site, and is to be multiplied by both coverages. The adsorbate's atoms vibrate harmonically on a rigid slab, with imaginary modes and those under 50 cm⁻¹ raised to that, which understates the entropy of what is loosely bound.", "°C": [200, 300, 400], "forward": {"rev-vdW-DF2_zero_point_change_to_the_top_eV": 0.01, "rev-vdW-DF2_prefactor_over_the_top_at_300_°C_per_s": "3.2e+12", "log10_rate_constant_per_s": {"rev-vdW-DF2": [11.5, 11.7, 11.8], "r²SCAN+rVV10": [10.5, 10.8, 11.1], "optB88-vdW": [11.7, 11.8, 12.0], "RPBE": [11.5, 11.7, 11.8], "range": [1.2, 1.0, 0.9], "range_without_RPBE": [1.2, 1.0, 0.9]}}, "backward": {"rev-vdW-DF2_zero_point_change_to_the_top_eV": 0.03, "rev-vdW-DF2_prefactor_over_the_top_at_300_°C_per_s": "9.8e+12", "log10_rate_constant_per_s": {"rev-vdW-DF2": [5.2, 6.6, 7.5], "r²SCAN+rVV10": [3.5, 5.2, 6.4], "optB88-vdW": [6.4, 7.6, 8.4], "RPBE": [6.4, 7.6, 8.4], "range": [2.9, 2.4, 2.0], "range_without_RPBE": [2.9, 2.4, 2.0]}}}, "in_rev-vdW-DF2": {"apart": {"SiH2I*": "Si to 1 Mo and 1 Si; H to 1 Mo", "I*": "I to 1 Mo and 1 Si", "SiH2*": "Si to 2 Mo and 2 Si; H to 1 Mo"}, "along_the_path": {"before": {"eV_against_the_top_on_the_structures_mesh": -0.03, "parting_Si1–I4_Å": 2.79, "bonded": "Si to 1 Mo and 1 Si; I to 1 Si"}, "top": {"eV_against_the_top_on_the_structures_mesh": 0.0, "parting_Si1–I4_Å": 3.17, "bonded": "Si to 1 Mo and 1 Si; I to 1 Si"}, "after": {"eV_against_the_top_on_the_structures_mesh": -0.07, "parting_Si1–I4_Å": 4.05, "bonded": "Si to 1 Mo and 1 Si; I to 1 Si"}}, "at_the_top": {"bonds_to_the_slab_Å": {"Si1–Mo(s)": [2.46], "Si1–Si(s)": [2.8], "I4–Si(s)": [2.68]}, "own_bonds_Å": {"Si1–H2": 1.51, "Si1–H3": 1.5}, "bader_charge_e": -0.27, "bader_charges_e": {"Si1": 1.37, "H2": -0.65, "H3": -0.63, "I4": -0.36}, "work_function_eV": {"clean": 5.07, "with_it": 5.04}, "d_band_centre_of_the_bonded_atoms_when_clean_eV": -0.1, "largest_move_of_a_slab_atom_Å": 0.15, "wavenumbers_cm-1": "55i 36 58 99 104 301 436 500 613 935 2027 2100", "structure_Å": "Si1 0.00 0.00 1.26; H2 1.32 -0.27 1.94; H3 -0.91 0.45 2.36; I4 -0.36 -3.06 2.01; Mo(s) -0.26 0.21 -1.18; Si(s) 0.76 2.42 0.06; Si(s) -0.94 -3.83 -0.49"}}, "doubts": ["Some of these results are doubtful; see the notes after them."], "notes_on_the_results": {"doubts": ["SiH2I* moves an atom of the slab by 0.8 Å, so it doesn't simply lie on the face as that was cut.", "I* moves an atom of the slab by 0.85 Å, so it doesn't simply lie on the face as that was cut."]}, "run_times": ["a search for a fragment's poses with the learned potential PET-MAD (64 atoms): 148 s on 16 vCPUs (AMD EPYC).", "a search for a step's saddles with the learned potential PET-MAD (64 atoms): 1,068 s on 16 vCPUs (Intel Xeon).", "rev-vdW-DF2 search for a saddle and its ends in our DFT code, with the learned potential PET-MAD choosing the steps, 2 runs (64 atoms): 283 to 472 s each on 16 vCPUs (Intel Xeon).", "rev-vdW-DF2 relaxation of a slab in our DFT code (60 atoms): 35 s on 16 vCPUs (Intel Xeon).", "rev-vdW-DF2 single point on a slab in our DFT code, with a search for lower electronic states, 3 runs (60 to 64 atoms): 17 to 233 s each on 16 vCPUs (AMD EPYC, Intel Xeon).", "r²SCAN+rVV10 single point on a slab in our DFT code, with a search for lower electronic states, 2 runs (60 to 64 atoms): 61 to 118 s each on 16 vCPUs (AMD EPYC).", "optB88-vdW single point on a slab in our DFT code, with a search for lower electronic states, 2 runs (60 to 64 atoms): 22 to 101 s each on 16 vCPUs (AMD EPYC, Intel Xeon).", "RPBE single point on a slab in our DFT code, with a search for lower electronic states, 2 runs (60 to 64 atoms): 20 to 34 s each on 16 vCPUs (Intel Xeon).", "searches for saddles and their ends with a learned potential, and not DFT (64 atoms): 17 s on one shared H100.", "rev-vdW-DF2 force constants of an adsorbate by finite differences in our DFT code (64 atoms): 281 s on 16 vCPUs (Intel Xeon)."]}